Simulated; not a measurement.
{"formula": "FeAu", "space_group": "P4/mmm", "property": "Bader charges", "method": {"name": "r²SCAN, with Bader's analysis of the density", "program": "our DFT code", "known_error": "In our tests on over 100 crystals, our DFT code's and VASP's mean charges of an element differed by 0.01 e in the median, and by about 0.3 e at most, in perchlorates, where our DFT code's match a calculation with all the electrons."}, "notes": ["A Bader charge is not an oxidation state: in a salt it's usually smaller, and in an alloy it also counts how the atoms share the space.", "Our own script averages the atoms' charges, and gives any maximum of the density on a bond between two like atoms of a non-metal or metalloid to those atoms.", "Electrons between the atoms, as in an electride, count as an atom's unless the density has a maximum there.", "The values leave out spin–orbit coupling.", "The remaining notes are on the crystal's structure and ground state.", "r²SCAN puts the magnetic metals Cr, Fe and Co too low in energy beside many of their compounds, so one that has been made can seem unstable, most of all where that element is among its competing phases.", "r²SCAN can give a metal moments that are too large, or that the real one lacks, and can choose the wrong order."], "structure": {"cell": {"a": 2.78, "c": 3.899}, "sites": [["Fe", "1a", 0, 0, 0], ["Au", "1d", 0.5, 0.5, 0.5]], "relaxed_in": "r²SCAN", "starting_structure": "a calculated one from the Materials Cloud three-dimensional crystals database, as copied in the data set Massive Atomic Diversity"}, "values": {"mean_charges_e": {"Fe": 0.67, "Au": -0.67}, "mean_basin_volumes_Å3": {"Fe": 11.3, "Au": 18.8}}, "ground_state": {"method": "r²SCAN", "program": "our DFT code", "energy_above_hull_meV_per_atom": 111, "magnetic_order": "ferromagnetic"}, "run_times": {"this_property": ["Our DFT code, r²SCAN single point with Bader charges (2 atoms, 6,936 k-points, spin-polarised): 40 s on 4 vCPUs (AMD EPYC)."]}}